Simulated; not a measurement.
{"formula": "YSF", "space_group": "P6_3/mmc", "property": "elastic stiffness", "method": {"name": "r²SCAN, from the stresses under small strains with the atoms relaxed, at 0 K", "program": "dft", "known_error": "In our tests of r²SCAN on semiconductors and insulators without moments, the bulk modulus was typically 6% from the measured one (167 crystals), and the shear modulus 4%, mostly too high (57)."}, "notes": ["The remaining notes are on the crystal's structure and ground state.", "A real form can lie above another if it is made at high pressure or temperature. DFT can also misrank two forms, as r²SCAN puts rutile above anatase, and hcp Co above bcc.", "The gap in r²SCAN is typically 20 to 30% too narrow, by our tests."], "caution": "Some of these results are doubtful; see the notes after them.", "structure": {"cell": {"a": 4.039, "c": 16.784}, "sites": [["Y", "2a", 0, 0, 0], ["Y", "2c", "1/3", "2/3", 0.25], ["S", "4f", "1/3", "2/3", 0.0861], ["F", "2b", 0, 0, 0.25], ["F", "2d", "1/3", "2/3", 0.75]], "relaxed_in": "r²SCAN", "starting_structure": "a measured one from the Crystallography Open Database"}, "values": {"bulk_modulus_GPa": null, "shear_modulus_GPa": null, "young_modulus_GPa": null, "poisson_ratio": null, "elastically_stable": null, "elastic_constants_GPa": null, "density_g_per_cm3": 3.92}, "measured": ["Measured: density 3.97 g/cm³ (hexagonal β, X-ray density).", "Measured: density 3.93 g/cm³ (hexagonal β, 293 K, directly measured, not X-ray, direct density measurement)."], "ground_state": {"method": "r²SCAN", "program": "dft", "energy_above_hull_meV_per_atom": 40, "magnetic_order": "none"}, "notes_on_the_results": {"notes": ["A strain of about 1% moves atoms by up to 0.33 Å, and that cell ends about 7 meV per atom below the relaxed crystal. So the crystal is unstable, or only a small barrier keeps it from a lower structure, and there are no reliable elastic constants. Atoms of the site F1, counting that element's sites in the structure's order, move furthest, one of them roughly along c, under the strain ε₁ = −0.2%, ε₂ = −0.8%, ε₄ = −0.8%, ε₅ = +1.3%, ε₆ = −0.9% (x along a and y in the plane of a and b).", "A linear fit to the stresses all the same gives, in GPa, C₁₁ = 130, C₁₂ = 60.8, C₁₃ = 42.7, C₃₃ = 158, C₄₄ = 19.1 (atoms relaxed under strains of about 1%, x along a and y in the plane of a and b). Hill's mean of those gives a bulk modulus of 78.8 GPa and a shear modulus of 30.1 GPa. These numbers may be far off, and don't count as results.", "That fit includes the lower structure's stress, so its numbers aren't this crystal's.", "The remaining notes are on the crystal's structure and ground state.", "The crystal lies 40 meV per atom above another structure of this formula, one from the Materials Project in space group P4/nmm."]}, "run_times": {"this_property": ["r²SCAN relaxation in a fixed cell for the elastic constants, 2 runs (12 atoms, 98 k-points, 3 steps): 18 s each on 4 vCPUs (AMD EPYC).", "r²SCAN relaxation in a fixed cell for the elastic constants, 2 runs (12 atoms, 98 k-points, 7 steps): 17 to 23 s each on 16 vCPUs (AMD EPYC).", "Together these used 13 vCPU-minutes."]}}